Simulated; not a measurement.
{"formula": "MgCd2As2", "space_group": "P-3m1", "property": "spin–orbit splittings at the band edges", "method": {"name": "r²SCAN with spin–orbit coupling", "program": "dft", "known_error": "In our tests on 11 semiconductors with no atom heavier than tellurium, r²SCAN's split-off energies were typically 5% under the measured ones (in Carrier and Wei, arXiv:cond-mat/0403409), while its gaps are usually too narrow, and its spin splittings have had only one test against measurement (Sakano et al., arXiv:1205.3005)."}, "notes": ["The bands, and so the gap, were made self-consistent with spin–orbit coupling, with no atom moved.", "The crystal has an inversion, which with time reversal keeps every level twofold, so no band's spins are split.", "Coordinates of k are in the reciprocal axes of the conventional cell."], "caution": "The crystal's structure or ground state is in some doubt; see the notes after the results.", "values": {"r²SCAN_gap_without_the_coupling_eV": 0.38, "r²SCAN_gap_with_the_coupling_eV": 0.34, "valence_top_at": "near k = (0.06, 0.06, 0)", "conduction_bottom_at": "Γ", "valence_spin_splitting_meV": 0, "valence_spin_splitting_coefficient_α_eV_Å": 0, "conduction_spin_splitting_meV": 0, "conduction_spin_splitting_coefficient_α_eV_Å": 0}, "structure": {"cell": {"a": 4.3, "c": 6.964}, "sites": [["Mg", "1a", 0, 0, 0], ["Cd", "2d", "1/3", "2/3", 0.3706], ["As", "2d", "1/3", "2/3", 0.7842]], "relaxed_in": "r²SCAN", "starting_structure": "a calculated one from the Alexandria database"}, "ground_state": {"method": "r²SCAN", "program": "dft", "energy_above_hull_meV_per_atom": 44, "magnetic_order": "none"}, "notes_on_the_results": {"notes": ["Without the coupling, neither edge is a threefold level that lies clear of the other bands, so no split-off energy is given.", "The remaining notes are on the crystal's structure and ground state.", "In r²SCAN, a gap as narrow as this crystal's is often half the real one, or less."]}, "run_times": {"this_property": ["r²SCAN+SOC single point with band energies (5 atoms, 196 k-points, with a search for the band edges over many further k-points): 7 s on 16 vCPUs (AMD EPYC)."]}}